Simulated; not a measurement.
{"formula": "ZnO", "space_group": "P6_3mc", "property": "point defect", "of": {"defect": "O vacancy", "site": ["O", "2b", "1/3", "2/3", 0.292]}, "method": {"name": "DD-RSH-CAM supercell at one k-point, with the atoms held where r²SCAN left them after a search in PBEsol, and corrected for its size", "program": "VASP 6.6.1, with our DFT code for the band gap and the permittivities, and pydefect 0.10.1 for the correction", "known_error": "Seven anion vacancies' levels were 0.2 eV from measured ones on average."}, "notes": ["Charges from +2 to 0 were calculated, in a supercell of 108 atoms whose images lie 9.7 Å apart. There, at one mean-value k-point, away from Γ, VASP relaxed nine defect structures with PBEsol, and then, with r²SCAN, the best at each charge that the defect held. A relaxation stops, often at its first step in the second functional, once it is predicted to gain under 4 meV more in the first or 8 meV in the second, and that gain is counted. One that runs out of steps may have up to 50 meV left. The size correction (after Kumagai and Oba) uses a static permittivity of 9.1 to 9.4 by axis. Of three sites it is on the one that is lowest at a charge of +2, by 0.04 and 0.09 eV in PBEsol. Its other charges were started only there, and on another site its levels may differ.", "In our tests on nine oxides of Zn, Cd or main-group metals, DD-RSH-CAM's gap was always wider than the measured one, by 0.7 eV on average. So this gap may be too wide, and levels may lie nearer one edge or both than is given.", "The remaining notes are on the crystal's structure and ground state.", "A crystal with this formula and space group has been made, but this one began from another, predicted structure, and needn't have the same arrangement of atoms.", "The gap of an oxide of Zn, Cd, In or tetravalent Sn in r²SCAN is often half the real one."], "caution": "Some of these results are doubtful; see the notes after them.", "structure": {"cell": {"a": 3.224, "c": 15.732}, "sites": [["Zn", "2a", 0, 0, 0], ["Zn", "2b", "1/3", "2/3", 0.1665], ["Zn", "2b", "1/3", "2/3", 0.8333], ["O", "2a", 0, 0, 0.1252], ["O", "2b", "1/3", "2/3", 0.292], ["O", "2b", "1/3", "2/3", 0.9588]], "relaxed_in": "r²SCAN", "starting_structure": "a calculated one from the Open Quantum Materials Database"}, "values": {"host_band_gap_eV": 3.78, "stable_charges": [2, 0], "further_charges_may_be_stable": true, "transition_levels": [{"charges": "+2/0", "above_valence_band_eV": 2.63, "below_conduction_band_eV": 1.15}]}, "ground_state": {"method": "r²SCAN", "program": "our DFT code", "energy_above_hull_meV_per_atom": 6, "magnetic_order": "none"}, "notes_on_the_results": {"notes": ["VASP then ran DD-RSH-CAM on three of the defect's structures and on the perfect cell, with the atoms held. Those are the states that were stable in r²SCAN or might become so, and the hybrid hasn't tested any other charge. The valence-band top is the perfect cell's highest level, moved by r²SCAN's step from its k-point to the true top, and the gap of 3.8 eV is DD-RSH-CAM's by our DFT code. DD-RSH-CAM's share of exact exchange falls from 100% at short range to 22% at long range, which is the inverse of the crystal's electronic permittivity, and is half way between at 0.3 Å.", "As the Fermi level rises through the gap, the defect's charge goes from +2 to 0. (+2/0) lies 2.63 eV above the valence-band top and 1.15 eV below the conduction-band bottom. It takes more than one electron at once (negative U), and there the charge +1 lies 0.13 eV higher. No negative state was found to be stable in the gap.", "Counting from the valence-band top, the study from r²SCAN's energies, in HSE06's gap of 2.4 eV, has (+2/0) at 1.46 eV. That puts (+2/0) 0.98 eV below HSE06's conduction-band bottom.", "At a charge of +2, its 4 nearest Zn (at first 1.97 Å away) move about 0.4 Å outwards. At a charge of 0, its 4 nearest Zn (at first 1.97 Å away) move about 0.2 Å inwards.", "No run was made at a negative charge, since the search stops where PBEsol shows no level of the defect's own for more electrons, so such a state isn't ruled out. Not every starting structure settled in the search for a distortion that traps an electron at a charge of +2, so a lower state at a charge of +1 may have been missed.", "The remaining notes are on the crystal's structure and ground state.", "The crystal lies 6 meV per atom above another structure of this formula, a measured one (COD 2300450) in space group P6_3mc too but with its atoms arranged differently."]}, "run_times": {"this_property": ["Our DFT code, r²SCAN DFPT permittivity and Born charges with their ground state (12 atoms, 200 k-points, 675-point k-mesh for the density and further k-points of its own for the field's response): 50 s on 16 vCPUs (AMD EPYC).", "Our DFT code, RPA@r²SCAN dielectric matrix at one q-point with its ground state (12 atoms, 9 k-points, 1,271 empty bands, 150 eV screening cutoff): 38 s on 16 vCPUs (AMD EPYC).", "Our DFT code, DD-RSH-CAM single point (12 atoms, 162 k-points): 45 s on 16 vCPUs (AMD EPYC).", "Our DFT code, r²SCAN single point (12 atoms, 98 k-points): 8 s on 4 vCPUs (AMD EPYC).", "Our DFT code, HSE06 single point (12 atoms, 162 k-points): 40 s on 16 vCPUs (AMD EPYC).", "Our DFT code, r²SCAN single point with band energies (12 atoms, 162 k-points, bands at 4 k-points): 9 s on 4 vCPUs (AMD EPYC).", "Our DFT code, r²SCAN DFPT Γ-point phonons, permittivity and Born charges with their ground state (12 atoms, 200 k-points, 675-point k-mesh for the density and further k-points of its own for the field's response): 90 s on 16 vCPUs (AMD EPYC).", "pydefect, finite-size charge corrections, 10 runs: 2 to 4 s each on 4 vCPUs (AMD EPYC), summing to 29 s.", "Its runs, timed or not, include those on the perfect crystal, and the semilocal search for the defect's structures."]}}